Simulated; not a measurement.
{"material": "amorphous SiO₂/largely crystalline HfO₂ with an oxide layer of 75% P and 25% Li", "family": "dipole layers between amorphous silica and largely crystalline hafnia", "design": {"dopant": "Li", "codopant": "P", "share": 75}, "added_cations_1e14_per_cm2": {"Li": 1.81, "P": 5.44}, "method": "Learned potentials made this structure. NEP89 quenched the two films, and PET-MAD relaxed them, and then, with every mass set to 25 u, melted the middle of the stack at 5000 K, held it at 3200 K for 4.5 ps, cooled it to 1400 K in 9 ps and then to 100 K, and relaxed it. r²SCAN at 500 eV (PAW, Γ point, dipole correction) then relaxed it for up to 12 steps, towards 0.12 eV/Å. Atoms tagged 0 stayed where the potentials put them, and those tagged 2 moved as one body. The undoped stacks' and crystalline oxides' values were calculated beforehand in the DFT code, with the same PAW files. A threshold shift is the vacuum step of a blank, which is the same stack with a layer of HfO₂, less this stack's. In trials with P alone, no chain of bonds joined the silica to the hafnia in 3 of 16 cells. The shift of such a cell is that of two separate faces with the oxide between them, and not of a bonded gate stack.", "check_against_measurements": "This method missed its check: for six elements, differences between mean shifts were 0.32 V off, where 0.25 was allowed and predicting no change gives 0.44. That supports a large change's direction, and not its size. The other quantities are unchecked. No measured shift was compared for Li. No measured shift was compared for P.", "limits": "There is no silicon channel, gate metal or fixed charge, and the layer was put at the interface by hand. The potentials have no explicit long-range electrostatics. PET-MAD's energies favour large dipoles more than r²SCAN's do, so it probably exaggerates differences between layers. The slab's free faces can set its gap. The melt's height is fixed by an assumed volume for each oxide, which the added thickness mostly repeats.", "note": "This is one small glass. Its step scatters from glass to glass by 0.6 to 1.2 V, depending on the layer, so only the mean of many is a prediction. A state's shares are as the DFT code divides it among the atoms, and another division would give other shares.", "zero_of_the_shifts": "The blank only adds HfO₂ to HfO₂, which should shift nothing, yet its vacuum step lies 0.26 ± 0.05 V from that of the stack with no layer, for an unknown cause. So the zero of these shifts is unsure by about that much, and those from the blank were mostly more negative than the measured ones.", "threshold_shift_of_all_cells_V": {"mean": -0.681, "standard_error": 0.123, "cells": 127, "mean_from_the_stack_with_no_layer": -0.417}, "r2SCAN": {"vacuum_step_hafnia_less_silica_eV": -0.618, "slab_gap_eV": 4.425, "highest_filled_state_shares": {"O": 0.95, "Si": 0.0, "Hf": 0.04, "P": 0.0, "Li": 0.0}, "lowest_empty_state_shares": {"O": 0.41, "Si": 0.0, "Hf": 0.59, "P": 0.0, "Li": 0.0}, "threshold_shift_V": -0.333, "largest_force_left_eV_per_angstrom": 0.091, "dopants": {"Li": {"effective_coordination_number": 3.29, "oxygen_bond_angstrom": 2.002, "share_of_its_oxygens_on_Si": 0.0, "share_of_its_oxygens_on_Hf": 0.2}, "P": {"effective_coordination_number": 3.87, "oxygen_bond_angstrom": 1.539, "share_of_its_oxygens_on_Si": 0.18, "share_of_its_oxygens_on_Hf": 0.55}}, "Si_O_Si_bridges": 46, "oxygens_on_one_Si": 4, "O_O_bonds": 0}, "structure_from_the_learned_potentials": {"cell_angstrom": [10.5, 10.5, 30.0], "elements": "O O O O Si O O Si O O O Si O O Si O O Si O O O O O O O O O O Si O Si O Si O O Si O Si O O O O Si O Si O O Si O O Si Si Si O O Si O O O O O Si Si O Si Si O Si Si Si O O O O O O O O O O Hf Hf Hf Hf Hf O Hf O O Hf Hf O O O O O O O O Hf O O O Hf Hf O Hf O O Hf Hf O Hf O O Hf O O O O O O Hf O O Hf Hf Hf O O Hf Hf Hf O Hf O O O O O O O O O O O O P O O P O P O P O O O O O O P O Li O P O Li", "tags": "010000101011000010001100101101100111011101101010101010001111111000110110212121212221211122121222221122121221111222212111122112112111222211111221111111111111111111111111", "positions_angstrom": [[1.927, 1.31, 7.885], [7.41, 9.404, 12.637], [3.949, 4.829, 6.114], [0.362, 1.265, 5.764], [1.901, 1.433, 6.252], [4.692, 8.739, 5.63], [6.112, 6.561, 12.299], [2.369, 4.428, 6.244], [1.15, 1.556, 12.223], [0.579, 6.617, 7.688], [0.317, 6.143, 12.225], [4.694, 6.212, 13.019], [9.398, 4.539, 7.465], [5.057, 4.369, 8.314], [8.849, 8.543, 6.31], [2.846, 0.21, 5.738], [0.846, 9.679, 12.93], [0.757, 1.27, 9.001], [10.086, 7.746, 5.588], [2.122, 8.178, 6.109], [9.32, 0.403, 11.707], [8.342, 5.501, 12.066], [7.41, 8.107, 5.677], [7.438, 3.297, 8.69], [5.388, 2.18, 9.316], [5.612, 6.641, 6.923], [4.576, 7.771, 9.648], [1.985, 7.115, 10.246], [5.364, 5.053, 6.884], [10.076, 3.583, 11.995], [3.765, 3.951, 11.591], [6.166, 9.104, 7.748], [8.04, 3.655, 7.213], [2.172, 3.869, 11.81], [0.096, 5.298, 9.794], [8.553, 8.056, 9.488], [9.86, 1.13, 8.197], [0.427, 0.215, 11.72], [4.313, 2.37, 11.478], [0.781, 2.641, 9.857], [2.357, 2.89, 5.69], [7.883, 9.437, 10.052], [7.07, 5.881, 11.188], [6.804, 4.389, 6.402], [0.93, 2.942, 11.445], [1.598, 4.3, 7.699], [4.906, 10.327, 10.033], [5.981, 8.136, 6.44], [6.743, 1.061, 11.314], [1.528, 5.65, 5.489], [5.28, 1.303, 10.633], [9.491, 1.085, 6.61], [6.041, 3.643, 9.317], [8.904, 10.156, 6.158], [3.611, 9.394, 7.936], [0.962, 7.053, 6.17], [4.466, 4.6, 12.889], [9.942, 7.813, 10.307], [7.532, 6.832, 9.929], [0.877, 0.059, 10.138], [6.371, 4.505, 10.648], [7.838, 10.361, 11.39], [3.563, 6.826, 10.544], [8.875, 8.168, 7.884], [4.966, 9.235, 8.827], [0.256, 5.11, 8.203], [3.665, 7.106, 12.148], [9.724, 4.997, 12.64], [3.306, 9.262, 6.336], [0.503, 6.634, 10.664], [3.83, 5.179, 10.448], [8.444, 2.309, 6.39], [2.577, 6.649, 24.449], [2.546, 0.36, 20.814], [2.572, 1.4, 24.452], [4.468, 0.349, 18.891], [6.074, 9.089, 24.508], [9.65, 0.869, 20.877], [4.322, 1.44, 22.498], [6.418, 7.565, 19.8], [9.575, 5.278, 22.977], [4.325, 2.693, 24.082], [0.826, 7.942, 24.079], [0.696, 5.704, 20.097], [7.823, 7.942, 24.079], [8.347, 9.338, 14.995], [2.624, 9.85, 18.975], [6.181, 2.643, 20.185], [7.824, 1.442, 22.497], [0.825, 2.692, 24.08], [0.951, 1.755, 20.337], [2.575, 9.09, 24.511], [8.538, 2.643, 18.745], [0.826, 4.163, 22.691], [0.821, 1.441, 22.496], [2.575, 3.841, 24.509], [9.573, 6.646, 24.45], [7.822, 6.692, 22.495], [9.28, 8.236, 17.242], [7.334, 7.958, 16.231], [6.073, 6.649, 24.449], [9.575, 3.838, 24.503], [1.355, 5.729, 18.163], [2.577, 0.028, 22.982], [7.768, 1.407, 20.298], [6.074, 1.4, 24.452], [6.074, 5.278, 22.978], [6.773, 3.234, 17.004], [7.946, 10.168, 19.205], [9.717, 9.161, 18.899], [4.522, 1.693, 20.398], [7.824, 9.415, 22.692], [6.075, 0.029, 22.982], [9.575, 9.086, 24.503], [6.075, 3.84, 24.506], [7.823, 6.182, 20.286], [4.322, 6.69, 22.492], [2.164, 2.416, 16.794], [6.344, 9.22, 17.312], [1.213, 8.374, 18.547], [6.065, 5.373, 20.926], [4.324, 4.163, 22.692], [4.324, 7.94, 24.079], [0.824, 3.704, 19.645], [7.823, 5.051, 18.558], [7.825, 2.693, 24.08], [1.126, 7.415, 16.792], [2.642, 4.077, 18.109], [4.325, 9.413, 22.693], [2.538, 5.722, 20.875], [4.442, 6.444, 20.252], [5.904, 9.38, 19.174], [9.576, 0.028, 22.98], [0.828, 9.414, 22.693], [2.575, 5.278, 22.979], [7.824, 4.165, 22.69], [6.122, 8.6, 14.617], [9.459, 5.114, 20.918], [6.092, 0.159, 20.879], [0.704, 0.307, 18.966], [9.52, 4.587, 14.224], [9.575, 1.396, 24.452], [0.824, 6.689, 22.495], [4.058, 1.289, 15.545], [3.159, 9.449, 13.948], [8.078, 6.087, 15.615], [1.62, 0.682, 14.946], [1.741, 9.709, 14.257], [1.052, 8.724, 15.21], [4.44, 6.487, 14.571], [7.933, 3.703, 17.798], [4.108, 5.116, 18.897], [2.681, 1.143, 16.119], [9.149, 4.045, 16.676], [4.25, 6.264, 16.114], [5.586, 6.653, 16.711], [3.953, 8.347, 19.526], [0.084, 5.957, 15.888], [2.981, 2.597, 19.534], [3.109, 7.258, 16.503], [2.614, 10.405, 17.042], [9.295, 5.209, 15.631], [6.523, 0.571, 14.358], [5.893, 1.967, 15.729], [3.688, 4.861, 16.366], [7.114, 9.709, 14.157], [9.522, 7.47, 19.941], [4.678, 10.111, 14.76]]}, "structure_after_r2SCAN": {"cell_angstrom": [10.5, 10.5, 30.0], "elements": "O O O O Si O O Si O O O Si O O Si O O Si O O O O O O O O O O Si O Si O Si O O Si O Si O O O O Si O Si O O Si O O Si Si Si O O Si O O O O O Si Si O Si Si O Si Si Si O O O O O O O O O O Hf Hf Hf Hf Hf O Hf O O Hf Hf O O O O O O O O Hf O O O Hf Hf O Hf O O Hf Hf O Hf O O Hf O O O O O O Hf O O Hf Hf Hf O O Hf Hf Hf O Hf O O O O O O O O O O O O P O O P O P O P O O O O O O P O Li O P O Li", "tags": "010000101011000010001100101101100111011101101010101010001111111000110110212121212221211122121222221122121221111222212111122112112111222211111221111111111111111111111111", "positions_angstrom": [[1.927, 1.31, 7.885], [7.482, 9.432, 12.574], [3.949, 4.829, 6.114], [0.362, 1.265, 5.764], [1.901, 1.433, 6.252], [4.692, 8.739, 5.63], [6.13, 6.608, 12.23], [2.369, 4.428, 6.244], [1.187, 1.626, 12.188], [0.579, 6.617, 7.688], [0.37, 6.197, 12.19], [4.734, 6.274, 12.989], [9.398, 4.539, 7.465], [5.057, 4.369, 8.314], [8.849, 8.543, 6.31], [2.846, 0.21, 5.738], [0.976, 9.771, 12.906], [0.757, 1.27, 9.001], [10.086, 7.746, 5.588], [2.122, 8.178, 6.109], [9.376, 0.454, 11.678], [8.374, 5.551, 12.074], [7.41, 8.107, 5.677], [7.438, 3.297, 8.69], [5.381, 2.199, 9.306], [5.612, 6.641, 6.923], [4.602, 7.781, 9.637], [2.022, 7.12, 10.19], [5.364, 5.053, 6.884], [10.096, 3.643, 11.953], [3.798, 3.986, 11.603], [6.166, 9.104, 7.748], [8.04, 3.655, 7.213], [2.199, 3.917, 11.754], [0.106, 5.319, 9.787], [8.585, 8.078, 9.485], [9.86, 1.13, 8.197], [0.484, 0.27, 11.709], [4.369, 2.411, 11.488], [0.77, 2.66, 9.827], [2.357, 2.89, 5.69], [7.938, 9.479, 10.012], [7.112, 5.904, 11.169], [6.804, 4.389, 6.402], [0.948, 2.999, 11.405], [1.598, 4.3, 7.699], [4.919, 10.344, 10.026], [5.981, 8.136, 6.44], [6.79, 1.091, 11.257], [1.528, 5.65, 5.489], [5.306, 1.321, 10.624], [9.491, 1.085, 6.61], [6.048, 3.657, 9.321], [8.904, 10.156, 6.158], [3.611, 9.394, 7.936], [0.962, 7.053, 6.17], [4.474, 4.661, 12.902], [9.984, 7.849, 10.284], [7.575, 6.85, 9.909], [0.924, 0.076, 10.13], [6.416, 4.521, 10.64], [7.898, 10.406, 11.344], [3.591, 6.84, 10.53], [8.875, 8.168, 7.884], [4.966, 9.235, 8.827], [0.256, 5.11, 8.203], [3.672, 7.138, 12.128], [9.778, 5.059, 12.61], [3.306, 9.262, 6.336], [0.541, 6.665, 10.628], [3.888, 5.204, 10.449], [8.444, 2.309, 6.39], [2.839, 6.914, 24.348], [2.8, 0.575, 20.714], [2.835, 1.665, 24.351], [4.733, 0.55, 18.785], [6.336, 9.354, 24.407], [9.92, 1.026, 20.779], [4.584, 1.704, 22.397], [6.684, 7.758, 19.647], [9.837, 5.543, 22.876], [4.587, 2.957, 23.981], [1.088, 8.206, 23.978], [0.945, 5.974, 20.023], [8.086, 8.207, 23.978], [8.53, 9.41, 14.88], [2.892, 10.076, 18.865], [6.442, 2.839, 20.038], [8.086, 1.707, 22.396], [1.087, 2.956, 23.979], [1.223, 1.969, 20.236], [2.837, 9.354, 24.41], [8.848, 2.842, 18.689], [1.088, 4.428, 22.59], [1.083, 1.705, 22.395], [2.837, 4.106, 24.408], [9.836, 6.911, 24.349], [8.084, 6.956, 22.394], [9.512, 8.42, 17.191], [7.539, 8.105, 16.204], [6.335, 6.913, 24.348], [9.837, 4.102, 24.402], [1.544, 5.95, 18.073], [2.839, 0.293, 22.882], [8.038, 1.614, 20.205], [6.336, 1.664, 24.351], [6.337, 5.543, 22.878], [7.093, 3.376, 16.917], [8.196, 10.381, 19.117], [9.98, 9.396, 18.822], [4.79, 1.902, 20.284], [8.086, 9.68, 22.591], [6.337, 0.293, 22.881], [9.837, 9.351, 24.402], [6.337, 4.105, 24.405], [8.077, 6.392, 20.189], [4.585, 6.954, 22.392], [2.351, 2.626, 16.658], [6.618, 9.448, 17.23], [1.462, 8.598, 18.472], [6.321, 5.604, 20.824], [4.586, 4.427, 22.591], [4.586, 8.205, 23.978], [1.14, 3.952, 19.57], [8.065, 5.232, 18.478], [8.087, 2.957, 23.979], [1.321, 7.595, 16.748], [2.826, 4.265, 18.038], [4.587, 9.678, 22.592], [2.792, 6.006, 20.787], [4.695, 6.66, 20.141], [6.163, 9.588, 19.088], [9.838, 0.292, 22.879], [1.091, 9.679, 22.592], [2.837, 5.542, 22.878], [8.086, 4.429, 22.59], [6.265, 8.726, 14.615], [9.721, 5.342, 20.817], [6.345, 0.384, 20.779], [0.972, 0.546, 18.851], [9.66, 4.684, 14.2], [9.837, 1.66, 24.351], [1.086, 6.954, 22.394], [4.252, 1.521, 15.387], [3.334, 9.635, 13.816], [8.288, 6.226, 15.605], [1.811, 0.863, 14.843], [1.928, 9.874, 14.192], [1.276, 8.92, 15.184], [4.602, 6.64, 14.526], [8.222, 3.882, 17.735], [4.288, 5.304, 18.832], [2.888, 1.361, 15.992], [9.458, 4.243, 16.661], [4.428, 6.457, 16.072], [5.774, 6.831, 16.66], [4.216, 8.564, 19.423], [0.311, 6.156, 15.738], [3.218, 2.736, 19.385], [3.314, 7.472, 16.456], [2.868, 10.634, 16.93], [9.526, 5.38, 15.581], [6.718, 0.672, 14.27], [6.136, 2.129, 15.625], [3.86, 5.06, 16.315], [7.265, 9.789, 14.097], [9.788, 7.702, 19.861], [4.848, 10.3, 14.673]]}, "run_times": ["melt and quench of 2 cells with the learned potential PET-MAD, 64 runs (168 atoms): 2,181 to 4,657 s each on 4 vCPUs (AMD EPYC, Intel Xeon).", "r²SCAN relaxation, 128 runs (168 atoms): 106 to 568 s each on 16 vCPUs (AMD EPYC, Intel Xeon).", "HSE06 single point, 4 runs (168 atoms): 390 to 736 s each on 16 vCPUs (AMD EPYC, Intel Xeon)."]}